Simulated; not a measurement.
{"pair": "Zn–Se", "atomic_numbers": [30, 34], "series": ["Short-range repulsion between Zn and another atom", "Short-range repulsion between Se and another atom"], "about": "The energy of two neutral atoms as they're pushed together, over that of the separate atoms in the same method. It sets how an ion scatters and slows in plasma etching, sputtering and implantation. Each value is that of the lowest electronic state found with the nuclei at rest. A real collision can be too fast to stay in that state, and can eject electrons, and in a solid the neighbours change the last few eV.", "method": "All-electron calculations in PySCF, spin-unrestricted, with scalar relativity (spin-free X2C), Gaussian nuclei, density fitting and no spin–orbit coupling. The basis is Dyall's uncontracted all-electron triple-zeta one, to which we added even-tempered diffuse functions, and d and f functions in its gaps. It has no counterpoise correction. Of the functionals, r²SCAN is the main one, and only ωB97M-V has a term for dispersion.", "search": "At each distance r²SCAN searched the spins and the numbers of filled σ, π, δ and φ orbitals, in the like double-zeta basis, with real orbitals and the symmetry C2v. It moved one electron at a time, tried the neighbouring distances' configurations and orbitals, and tried opposite spins on the two atoms. The other methods ranked up to twelve of its configurations within 2 eV of its lowest, in that basis. Its own lowest few and each of theirs were then run in the triple-zeta basis, where each method gives its lowest. They all start from r²SCAN's orbitals, so they can miss a state that it puts higher or lacks, as where Hartree–Fock would part the two spins further, or slide into another of the same symmetry. No solution's stability was tested, so one may be a saddle point, and too high. For each free atom, up to eight within 2 eV were run in every method. A d-block atom was also run from every high-spin filling of its s and d orbitals, and of their hybrids. Under about 100 eV, Hartree–Fock then made a like search of its own for the pair, and gives the lower of its two results. MP2 and CCSD(T) weren't run on that search's states.", "correlated_methods": "CCSD(T) is unrestricted MP2 in the triple-zeta basis, plus the difference between CCSD(T) and MP2 in the double-zeta one, without its highest empty orbitals. For the pair it's the lowest over the configurations that are lowest in r²SCAN, ωB97M-V or MP2. A run with an amplitude over 0.6 has broken down, and isn't counted, for the pair or for an atom. CCSD(T) also needs the same Hartree–Fock determinant in both bases. So under 100 eV it isn't given where a jump in the difference between their MP2 correlation energies suggests otherwise, as at about 0.2% of points. MP2 and CCSD(T) correlate the outer 18 of the 64 electrons, and are given only at distances where a gap still lies between those and the rest. In MP2 tests of four heavy pairs that freeze shallow shells, that raised the repulsion by up to 4% at 20 to 110 eV, and by up to 16% at a few eV.", "formulas": "ZBL, Kr–C and Molière aren't calculations of this pair. They're the general screened Coulomb formulas that simulators of sputtering and implantation use, with the last two on Firsov's screening length, as in SDTrimSP's manual (Mutzke et al., report IPP 2019-02).", "numerical_checks": "A sample of 89 pairs was searched again, about twice as widely. Atoms with open d shells are the hardest to search, and there is one such atom in 39 of those pairs, and two in 14. Of the sample's 1845 distances, the second search was over 0.05 eV lower at 5 (at worst by 0.08 eV, for Mg–La at 2.2 Å, or 4% of its energy of 2.11 eV), and the first at 4 (at worst by 0.12 eV, for Br–Zr at 2 Å, or 7.1% of its energy of -1.67 eV). At 24 test geometries of 12 pairs, a much finer grid, exact integrals on the same density, and dropping fewer nearly dependent functions each moved r²SCAN's repulsion by at most 0.004 eV, and at most 0.7%.", "lab_check": "This sort of pair hasn't been checked against measurements, which we have only for pairs of noble gases. Pairs of noble gases missed our check against 26 curves of 14 pairs, which were fitted to the scattering of fast beams between 1954 and 1974, and mostly come from one review (Leonas, Sov. Phys. Usp. 15, 266 (1973)). At the middles of those curves, from 0.4 to 78 eV, r²SCAN's closest approach is off by a mean 5.4% (the mark was 5%, the signed mean is +3.7% and the worst 13%), CCSD(T)'s by 5.4% and the ZBL formula's by 9.7%. In its changes between pairs, of a mean 0.61 Å, r²SCAN is off by 21% (the mark was a third), with the right sign in 219 of the 222 over 0.1 Å.", "free_atoms_in_r²SCAN": {"Zn": {"spin": 0, "highest_filled_level_eV": -6.22}, "Se": {"spin": 2, "highest_filled_level_eV": -5.98}}, "energies_eV": [{"distance_Å": 0.25, "r²SCAN": 10372.3, "LDA": 10351.2, "PBE0": 10366.8, "ωB97M-V": 10372.4, "Hartree–Fock": 10375.7, "ZBL": 10592.8, "Kr–C": 10451.8, "Molière": 10462.7}, {"distance_Å": 0.3, "r²SCAN": 6835.5, "LDA": 6818.5, "PBE0": 6831.5, "ωB97M-V": 6835.8, "Hartree–Fock": 6840.7, "ZBL": 6862.6, "Kr–C": 6820.1, "Molière": 7071.0}, {"distance_Å": 0.35, "r²SCAN": 4506.3, "LDA": 4493.9, "PBE0": 4503.0, "ωB97M-V": 4506.6, "Hartree–Fock": 4506.6, "MP2": 4509.6, "CCSD(T)": 4508.7, "ZBL": 4641.2, "Kr–C": 4634.5, "Molière": 5001.0}, {"distance_Å": 0.4, "r²SCAN": 3096.6, "LDA": 3087.0, "PBE0": 3094.3, "ωB97M-V": 3097.2, "Hartree–Fock": 3096.3, "MP2": 3099.4, "CCSD(T)": 3098.4, "ZBL": 3245.9, "Kr–C": 3248.3, "Molière": 3652.0}, {"distance_Å": 0.45, "r²SCAN": 2218.7, "LDA": 2210.9, "PBE0": 2217.9, "ωB97M-V": 2220.8, "Hartree–Fock": 2221.1, "MP2": 2223.8, "CCSD(T)": 2223.2, "ZBL": 2332.2, "Kr–C": 2334.1, "Molière": 2729.0}, {"distance_Å": 0.5, "r²SCAN": 1619.9, "LDA": 1612.2, "PBE0": 1619.8, "ωB97M-V": 1622.1, "Hartree–Fock": 1627.2, "MP2": 1625.6, "CCSD(T)": 1625.8, "ZBL": 1713.1, "Kr–C": 1712.1, "Molière": 2074.4}, {"distance_Å": 0.6, "r²SCAN": 899.1, "LDA": 893.7, "PBE0": 898.5, "ωB97M-V": 900.2, "Hartree–Fock": 901.1, "MP2": 903.3, "CCSD(T)": 902.8, "ZBL": 973.5, "Kr–C": 968.2, "Molière": 1242.5}, {"distance_Å": 0.7, "r²SCAN": 527.0, "LDA": 523.4, "PBE0": 527.4, "ωB97M-V": 528.6, "Hartree–Fock": 530.2, "MP2": 531.5, "CCSD(T)": 531.3, "ZBL": 582.9, "Kr–C": 576.7, "Molière": 769.1}, {"distance_Å": 0.8, "r²SCAN": 296.9, "LDA": 293.9, "PBE0": 297.3, "ωB97M-V": 298.1, "Hartree–Fock": 299.3, "MP2": 298.6, "CCSD(T)": 298.9, "ZBL": 362.8, "Kr–C": 357.1, "Molière": 486.8}, {"distance_Å": 0.9, "r²SCAN": 170.8, "LDA": 168.6, "PBE0": 171.3, "ωB97M-V": 171.9, "Hartree–Fock": 172.8, "MP2": 171.6, "CCSD(T)": 172.0, "ZBL": 232.7, "Kr–C": 227.7, "Molière": 313.3}, {"distance_Å": 1.0, "r²SCAN": 102.0, "LDA": 100.2, "PBE0": 102.6, "ωB97M-V": 103.0, "Hartree–Fock": 104.1, "MP2": 102.4, "CCSD(T)": 102.8, "ZBL": 153.0, "Kr–C": 148.5, "Molière": 204.2}, {"distance_Å": 1.1, "r²SCAN": 62.6, "LDA": 61.04, "PBE0": 63.18, "ωB97M-V": 63.57, "Hartree–Fock": 64.98, "MP2": 62.89, "CCSD(T)": 63.39, "ZBL": 102.7, "Kr–C": 98.54, "Molière": 134.4}, {"distance_Å": 1.2, "r²SCAN": 38.93, "LDA": 37.51, "PBE0": 39.48, "ωB97M-V": 39.81, "Hartree–Fock": 41.52, "MP2": 39.15, "CCSD(T)": 39.7, "ZBL": 70.24, "Kr–C": 66.25, "Molière": 89.24}, {"distance_Å": 1.3, "r²SCAN": 24.11, "LDA": 22.79, "PBE0": 24.61, "ωB97M-V": 24.89, "Hartree–Fock": 26.8, "MP2": 24.29, "CCSD(T)": 24.86, "ZBL": 48.85, "Kr–C": 45.01, "Molière": 59.66}, {"distance_Å": 1.4, "r²SCAN": 14.57, "LDA": 13.36, "PBE0": 15.03, "ωB97M-V": 15.28, "Hartree–Fock": 17.26, "MP2": 14.74, "CCSD(T)": 15.3, "ZBL": 34.5, "Kr–C": 30.83, "Molière": 40.12}, {"distance_Å": 1.5, "r²SCAN": 8.38, "LDA": 7.275, "PBE0": 8.787, "ωB97M-V": 9.006, "Hartree–Fock": 10.96, "MP2": 8.528, "CCSD(T)": 9.052, "ZBL": 24.71, "Kr–C": 21.27, "Molière": 27.12}, {"distance_Å": 1.6, "r²SCAN": 4.37, "LDA": 3.365, "PBE0": 4.725, "ωB97M-V": 4.928, "Hartree–Fock": 6.794, "MP2": 4.509, "CCSD(T)": 4.982, "ZBL": 17.93, "Kr–C": 14.75, "Molière": 18.42}, {"distance_Å": 1.8, "r²SCAN": 0.245, "LDA": -0.594, "PBE0": 0.505, "ωB97M-V": 0.697, "Hartree–Fock": 2.318, "MP2": 0.371, "CCSD(T)": 0.731, "ZBL": 9.774, "Kr–C": 7.191, "Molière": 8.587}, {"distance_Å": 2.0, "r²SCAN": -1.132, "LDA": -1.861, "PBE0": -0.951, "ωB97M-V": -0.757, "Hartree–Fock": 0.549, "MP2": -1.022, "CCSD(T)": -0.76, "ZBL": 5.541, "Kr–C": 3.555, "Molière": 4.054}, {"distance_Å": 2.2, "r²SCAN": -1.29, "LDA": -1.957, "PBE0": -1.174, "ωB97M-V": -0.979, "Hartree–Fock": -0.346, "MP2": -1.194, "CCSD(T)": -1.015, "ZBL": 3.242, "Kr–C": 1.776, "Molière": 1.933}], "closest_approach": {"about": "The turning point of a head-on collision with that energy in the centre-of-mass frame, by interpolating each method's energies.", "values": [{"energy_eV": 1, "distance_Å": {"r²SCAN": 1.743, "LDA": 1.693, "PBE0": 1.762, "ωB97M-V": 1.776, "Hartree–Fock": 1.935, "MP2": 1.751, "CCSD(T)": 1.778, "ZBL": 2.672, "Kr–C": 2.368, "Molière": 2.38}, "formulas'_errors_in_%_of_r²SCAN's_distance": {"ZBL": 53.3, "Kr–C": 35.9, "Molière": 36.6}, "of_the_methods_but_Hartree–Fock": {"spread_in_%_of_r²SCAN's_distance": 4.9, "against_ZBL": "all stop the atoms closer together"}}, {"energy_eV": 3, "distance_Å": {"r²SCAN": 1.647, "LDA": 1.612, "PBE0": 1.66, "ωB97M-V": 1.668, "Hartree–Fock": 1.755, "MP2": 1.652, "CCSD(T)": 1.67, "ZBL": 2.23, "Kr–C": 2.049, "Molière": 2.081}, "formulas'_errors_in_%_of_r²SCAN's_distance": {"ZBL": 35.4, "Kr–C": 24.4, "Molière": 26.4}, "of_the_methods_but_Hartree–Fock": {"spread_in_%_of_r²SCAN's_distance": 3.5, "against_ZBL": "all stop the atoms closer together"}}, {"energy_eV": 10, "distance_Å": {"r²SCAN": 1.469, "LDA": 1.45, "PBE0": 1.477, "ωB97M-V": 1.481, "Hartree–Fock": 1.52, "MP2": 1.472, "CCSD(T)": 1.482, "ZBL": 1.792, "Kr–C": 1.708, "Molière": 1.76}, "formulas'_errors_in_%_of_r²SCAN's_distance": {"ZBL": 22.0, "Kr–C": 16.2, "Molière": 19.8}, "of_the_methods_but_Hartree–Fock": {"spread_in_%_of_r²SCAN's_distance": 2.2, "against_ZBL": "all stop the atoms closer together"}}, {"energy_eV": 30, "distance_Å": {"r²SCAN": 1.255, "LDA": 1.245, "PBE0": 1.258, "ωB97M-V": 1.261, "Hartree–Fock": 1.274, "MP2": 1.256, "CCSD(T)": 1.26, "ZBL": 1.441, "Kr–C": 1.407, "Molière": 1.474}, "formulas'_errors_in_%_of_r²SCAN's_distance": {"ZBL": 14.9, "Kr–C": 12.2, "Molière": 17.5}, "of_the_methods_but_Hartree–Fock": {"spread_in_%_of_r²SCAN's_distance": 1.2, "against_ZBL": "all stop the atoms closer together"}}, {"energy_eV": 100, "distance_Å": {"r²SCAN": 1.004, "LDA": 1.0, "PBE0": 1.005, "ωB97M-V": 1.006, "Hartree–Fock": 1.008, "MP2": 1.005, "CCSD(T)": 1.006, "ZBL": 1.107, "Kr–C": 1.096, "Molière": 1.172}, "formulas'_errors_in_%_of_r²SCAN's_distance": {"ZBL": 10.3, "Kr–C": 9.2, "Molière": 16.7}, "of_the_methods_but_Hartree–Fock": {"spread_in_%_of_r²SCAN's_distance": 0.6, "against_ZBL": "all stop the atoms closer together"}}, {"energy_eV": 300, "distance_Å": {"r²SCAN": 0.798, "LDA": 0.796, "PBE0": 0.798, "ωB97M-V": 0.799, "Hartree–Fock": 0.8, "MP2": 0.799, "CCSD(T)": 0.799, "ZBL": 0.842, "Kr–C": 0.838, "Molière": 0.91}, "formulas'_errors_in_%_of_r²SCAN's_distance": {"ZBL": 5.5, "Kr–C": 5.0, "Molière": 14.0}, "of_the_methods_but_Hartree–Fock": {"spread_in_%_of_r²SCAN's_distance": 0.4, "against_ZBL": "all stop the atoms closer together"}}, {"energy_eV": 1000, "distance_Å": {"r²SCAN": 0.581, "LDA": 0.58, "PBE0": 0.581, "ωB97M-V": 0.581, "Hartree–Fock": 0.582, "MP2": 0.582, "CCSD(T)": 0.582, "ZBL": 0.595, "Kr–C": 0.594, "Molière": 0.645}, "formulas'_errors_in_%_of_r²SCAN's_distance": {"ZBL": 2.4, "Kr–C": 2.2, "Molière": 10.9}, "of_the_methods_but_Hartree–Fock": {"spread_in_%_of_r²SCAN's_distance": 0.3, "against_ZBL": "all stop the atoms closer together"}}, {"energy_eV": 3000, "distance_Å": {"r²SCAN": 0.4045, "LDA": 0.4041, "PBE0": 0.4044, "ωB97M-V": 0.4046, "Hartree–Fock": 0.4045, "MP2": 0.4047, "CCSD(T)": 0.4046, "ZBL": 0.4116, "Kr–C": 0.4117, "Molière": 0.4334}, "formulas'_errors_in_%_of_r²SCAN's_distance": {"ZBL": 1.7, "Kr–C": 1.8, "Molière": 7.1}, "of_the_methods_but_Hartree–Fock": {"spread_in_%_of_r²SCAN's_distance": 0.1, "against_ZBL": "all stop the atoms closer together"}}]}, "momentum_transfer_cross_section": {"about": "The classical scattering integral of 1 − cos θ over the impact area, at that energy in the centre-of-mass frame, by our own quadrature. A calculated curve counts only where it's positive, so the pair's attraction is left out. The nuclear stopping is the energy that the moving atom loses to one at rest, integrated over the impact area, and so is that area times half its loss in a head-on collision. It's for the elements' mean masses, and leaves out electronic stopping.", "values": [{"energy_eV": 100, "area_Å²": {"r²SCAN": 3.66, "LDA": 3.63, "PBE0": 3.67, "ωB97M-V": 3.68, "Hartree–Fock": 3.7, "MP2": 3.67, "CCSD(T)": 3.68, "ZBL": 4.52, "Kr–C": 4.41, "Molière": 4.97}, "formulas'_errors_in_%_of_r²SCAN's_area": {"ZBL": 23.4, "Kr–C": 20.5, "Molière": 35.7}, "nuclear_stopping": {"Zn on Se": {"energy_in_the_laboratory_eV": 183, "eV_Å²": {"r²SCAN": 332.0, "ZBL": 409.0}}, "Se on Zn": {"energy_in_the_laboratory_eV": 221, "eV_Å²": {"r²SCAN": 401.0, "ZBL": 494.0}}}}, {"energy_eV": 300, "area_Å²": {"r²SCAN": 2.34, "LDA": 2.33, "PBE0": 2.34, "ωB97M-V": 2.34, "Hartree–Fock": 2.34, "MP2": 2.34, "CCSD(T)": 2.34, "ZBL": 2.69, "Kr–C": 2.66, "Molière": 3.11}, "formulas'_errors_in_%_of_r²SCAN's_area": {"ZBL": 15.0, "Kr–C": 13.9, "Molière": 32.9}, "nuclear_stopping": {"Zn on Se": {"energy_in_the_laboratory_eV": 548, "eV_Å²": {"r²SCAN": 635.0, "ZBL": 731.0}}, "Se on Zn": {"energy_in_the_laboratory_eV": 662, "eV_Å²": {"r²SCAN": 767.0, "ZBL": 883.0}}}}, {"energy_eV": 1000, "area_Å²": {"r²SCAN": 1.32, "LDA": 1.32, "PBE0": 1.32, "ωB97M-V": 1.33, "Hartree–Fock": 1.33, "MP2": 1.33, "CCSD(T)": 1.33, "ZBL": 1.4, "Kr–C": 1.39, "Molière": 1.65}, "formulas'_errors_in_%_of_r²SCAN's_area": {"ZBL": 5.6, "Kr–C": 5.2, "Molière": 24.8}, "nuclear_stopping": {"Zn on Se": {"energy_in_the_laboratory_eV": 1828, "eV_Å²": {"r²SCAN": 1200.0, "ZBL": 1270.0}}, "Se on Zn": {"energy_in_the_laboratory_eV": 2208, "eV_Å²": {"r²SCAN": 1450.0, "ZBL": 1530.0}}}}, {"energy_eV": 3000, "area_Å²": {"r²SCAN": 0.678, "LDA": 0.677, "PBE0": 0.678, "ωB97M-V": 0.679, "Hartree–Fock": 0.679, "MP2": 0.68, "CCSD(T)": 0.679, "ZBL": 0.701, "Kr–C": 0.701, "Molière": 0.805}, "formulas'_errors_in_%_of_r²SCAN's_area": {"ZBL": 3.3, "Kr–C": 3.3, "Molière": 18.7}, "nuclear_stopping": {"Zn on Se": {"energy_in_the_laboratory_eV": 5484, "eV_Å²": {"r²SCAN": 1840.0, "ZBL": 1900.0}}, "Se on Zn": {"energy_in_the_laboratory_eV": 6624, "eV_Å²": {"r²SCAN": 2230.0, "ZBL": 2300.0}}}}]}, "electronic_states": {"about": "In r²SCAN. The screening is the energy as a share of the bare nuclei's repulsion. The spin is the excess of electrons with one spin over those with the other, or 2S. Where S² is well over S(S + 1), the determinant mixes several spin states, and its spin needn't be the true ground state's. Other methods' spins are given where their lowest configuration's differs. A dipole is positive if the second atom's end is. The next configuration's energy is over the lowest's, and is given only where one that was run lies within 1 eV. It has to differ in its numbers of σ, π, δ or φ electrons, or of doubly filled orbitals.", "values": [{"distance_Å": 0.25, "screening": 0.177, "electrons": "26 σ, 26 π, 12 δ", "spin": 2, "S²": 2.0, "highest_filled_level_eV": -2.02, "dipole_D": 4.39, "starts_tried": 11}, {"distance_Å": 0.3, "screening": 0.14, "electrons": "28 σ, 24 π, 12 δ", "spin": 0, "S²": 0.0, "highest_filled_level_eV": -2.85, "dipole_D": 0.42, "starts_tried": 9}, {"distance_Å": 0.35, "screening": 0.107, "electrons": "28 σ, 24 π, 12 δ", "spin": 0, "S²": 0.0, "highest_filled_level_eV": -5.4, "dipole_D": 0.46, "starts_tried": 11}, {"distance_Å": 0.4, "screening": 0.0843, "electrons": "28 σ, 24 π, 12 δ", "spin": 0, "S²": 0.0, "highest_filled_level_eV": -4.35, "dipole_D": 0.62, "starts_tried": 16}, {"distance_Å": 0.45, "screening": 0.068, "electrons": "27 σ, 27 π, 10 δ", "spin": 4, "S²": 6.0, "highest_filled_level_eV": -3.65, "dipole_D": 2.92, "next_configuration_eV": 0.28, "starts_tried": 25}, {"distance_Å": 0.5, "screening": 0.0551, "electrons": "27 σ, 28 π, 9 δ", "spin": 2, "S²": 2.01, "highest_filled_level_eV": -2.45, "dipole_D": 1.81, "spin_in_other_methods": {"ωB97M-V": 0, "MP2": 0, "CCSD(T)": 0}, "next_configuration_eV": 0.34, "starts_tried": 18}, {"distance_Å": 0.6, "screening": 0.0367, "electrons": "28 σ, 28 π, 8 δ", "spin": 0, "S²": 0.0, "highest_filled_level_eV": -2.5, "dipole_D": 0.82, "next_configuration_eV": 0.73, "starts_tried": 13}, {"distance_Å": 0.7, "screening": 0.0251, "electrons": "28 σ, 28 π, 8 δ", "spin": 2, "S²": 2.01, "highest_filled_level_eV": -2.33, "dipole_D": 0.45, "starts_tried": 13}, {"distance_Å": 0.8, "screening": 0.0162, "electrons": "28 σ, 28 π, 8 δ", "spin": 0, "S²": 0.0, "highest_filled_level_eV": -6.14, "dipole_D": 1.13, "starts_tried": 5}, {"distance_Å": 0.9, "screening": 0.0105, "electrons": "28 σ, 28 π, 8 δ", "spin": 0, "S²": 0.0, "highest_filled_level_eV": -6.86, "dipole_D": 0.42, "starts_tried": 5}, {"distance_Å": 1.0, "screening": 0.00694, "electrons": "28 σ, 28 π, 8 δ", "spin": 0, "S²": 0.0, "highest_filled_level_eV": -7.22, "dipole_D": -0.27, "starts_tried": 5}, {"distance_Å": 1.1, "screening": 0.00469, "electrons": "28 σ, 28 π, 8 δ", "spin": 0, "S²": 0.0, "highest_filled_level_eV": -7.5, "dipole_D": -0.9, "starts_tried": 5}, {"distance_Å": 1.2, "screening": 0.00318, "electrons": "28 σ, 28 π, 8 δ", "spin": 0, "S²": 0.0, "highest_filled_level_eV": -7.2, "dipole_D": -1.47, "starts_tried": 5}, {"distance_Å": 1.3, "screening": 0.00213, "electrons": "28 σ, 28 π, 8 δ", "spin": 0, "S²": 0.0, "highest_filled_level_eV": -6.92, "dipole_D": -1.98, "starts_tried": 5}, {"distance_Å": 1.4, "screening": 0.00139, "electrons": "28 σ, 28 π, 8 δ", "spin": 0, "S²": 0.0, "highest_filled_level_eV": -6.68, "dipole_D": -2.43, "starts_tried": 7}, {"distance_Å": 1.5, "screening": 0.000856, "electrons": "28 σ, 28 π, 8 δ", "spin": 0, "S²": 0.0, "highest_filled_level_eV": -6.48, "dipole_D": -2.85, "starts_tried": 7}, {"distance_Å": 1.6, "screening": 0.000476, "electrons": "28 σ, 28 π, 8 δ", "spin": 0, "S²": 0.0, "highest_filled_level_eV": -6.3, "dipole_D": -3.22, "starts_tried": 7}, {"distance_Å": 1.8, "screening": 3e-05, "electrons": "28 σ, 28 π, 8 δ", "spin": 0, "S²": 0.0, "highest_filled_level_eV": -5.99, "dipole_D": -3.89, "starts_tried": 7}, {"distance_Å": 2.0, "screening": -0.000154, "electrons": "28 σ, 28 π, 8 δ", "spin": 0, "S²": 0.0, "highest_filled_level_eV": -5.73, "dipole_D": -4.41, "spin_in_other_methods": {"Hartree–Fock": 2}, "next_configuration_eV": 0.74, "starts_tried": 8}, {"distance_Å": 2.2, "screening": -0.000193, "electrons": "28 σ, 28 π, 8 δ", "spin": 0, "S²": 0.0, "highest_filled_level_eV": -5.53, "dipole_D": -4.79, "spin_in_other_methods": {"Hartree–Fock": 2}, "next_configuration_eV": 0.23, "starts_tried": 11}]}, "convergence_with_the_basis": [{"distance_Å": 0.4, "r²SCAN_eV": {"double_zeta": 3142.4, "triple_zeta": 3096.6, "quadruple_zeta": 3092.6}, "triple_over_quadruple_in_%": 0.1}, {"distance_Å": 0.8, "r²SCAN_eV": {"double_zeta": 298.5, "triple_zeta": 296.9, "quadruple_zeta": 296.6}, "triple_over_quadruple_in_%": 0.1}, {"distance_Å": 1.3, "r²SCAN_eV": {"double_zeta": 24.4, "triple_zeta": 24.11, "quadruple_zeta": 24.05}, "triple_over_quadruple_in_%": 0.2}, {"distance_Å": 1.6, "r²SCAN_eV": {"double_zeta": 4.508, "triple_zeta": 4.37, "quadruple_zeta": 4.348}, "triple_over_quadruple_in_%": 0.5}], "against_VASP": {"about": "How close VASP's PAW files can come. These are other runs than those above: r²SCAN without spin and with Fermi smearing of 0.3 eV, for the pair and its atoms, so that both codes treat spin and occupations alike. The values are free energies. VASP had its PBE-made files, a cubic box of 11 Å and the stated cutoff. Its error is against PySCF with all electrons, and includes those of its frozen cores, its overlapping spheres, its cutoff and its box, and that of PySCF's basis. The box's reached 3.5% in tests with Cs, at 3 eV. VASP's error is given as a percentage only where the all-electron repulsion is over 3 eV. A null is a run that didn't converge or finish, as VASP's may not where its spheres overlap far.", "values": [{"distance_Å": 0.9, "all_electrons_eV": 170.6, "VASP_eV": {"Zn and Se at 400 eV": 113.1, "Zn_sv_GW and Se_sv_GW at 900 eV": 222.1}, "error_in_%": {"Zn and Se at 400 eV": -33.7, "Zn_sv_GW and Se_sv_GW at 900 eV": 30.2}}, {"distance_Å": 1.0, "all_electrons_eV": 101.8, "VASP_eV": {"Zn and Se at 400 eV": 73.65, "Zn_sv_GW and Se_sv_GW at 900 eV": 116.7}, "error_in_%": {"Zn and Se at 400 eV": -27.6, "Zn_sv_GW and Se_sv_GW at 900 eV": 14.7}}, {"distance_Å": 1.1, "all_electrons_eV": 62.41, "VASP_eV": {"Zn and Se at 400 eV": 49.32, "Zn_sv_GW and Se_sv_GW at 900 eV": 65.12}, "error_in_%": {"Zn and Se at 400 eV": -21.0, "Zn_sv_GW and Se_sv_GW at 900 eV": 4.4}}, {"distance_Å": 1.2, "all_electrons_eV": 38.73, "VASP_eV": {"Zn and Se at 400 eV": 33.33, "Zn_sv_GW and Se_sv_GW at 900 eV": 38.64}, "error_in_%": {"Zn and Se at 400 eV": -14.0, "Zn_sv_GW and Se_sv_GW at 900 eV": -0.2}}, {"distance_Å": 1.3, "all_electrons_eV": 23.91, "VASP_eV": {"Zn and Se at 400 eV": 22.18, "Zn_sv_GW and Se_sv_GW at 900 eV": 23.58}, "error_in_%": {"Zn and Se at 400 eV": -7.2, "Zn_sv_GW and Se_sv_GW at 900 eV": -1.3}}, {"distance_Å": 1.4, "all_electrons_eV": 14.37, "VASP_eV": {"Zn and Se at 400 eV": 14.15, "Zn_sv_GW and Se_sv_GW at 900 eV": 14.22}, "error_in_%": {"Zn and Se at 400 eV": -1.6, "Zn_sv_GW and Se_sv_GW at 900 eV": -1.0}}, {"distance_Å": 1.5, "all_electrons_eV": 8.171, "VASP_eV": {"Zn and Se at 400 eV": 8.375, "Zn_sv_GW and Se_sv_GW at 900 eV": 8.133}, "error_in_%": {"Zn and Se at 400 eV": 2.5, "Zn_sv_GW and Se_sv_GW at 900 eV": -0.5}}, {"distance_Å": 1.6, "all_electrons_eV": 4.149, "VASP_eV": {"Zn and Se at 400 eV": 4.349, "Zn_sv_GW and Se_sv_GW at 900 eV": 4.135}, "error_in_%": {"Zn and Se at 400 eV": 4.8, "Zn_sv_GW and Se_sv_GW at 900 eV": -0.3}}, {"distance_Å": 1.8, "all_electrons_eV": -0.029, "VASP_eV": {"Zn and Se at 400 eV": 0.017, "Zn_sv_GW and Se_sv_GW at 900 eV": -0.045}}, {"distance_Å": 2.0, "all_electrons_eV": -1.514, "VASP_eV": {"Zn and Se at 400 eV": -1.505, "Zn_sv_GW and Se_sv_GW at 900 eV": -1.527}}, {"distance_Å": 2.2, "all_electrons_eV": -1.835, "VASP_eV": {"Zn and Se at 400 eV": -1.833, "Zn_sv_GW and Se_sv_GW at 900 eV": -1.844}}]}, "run_times": ["a free atom's levels in PySCF, in r²SCAN and then Hartree–Fock, to choose its frozen core, 2 runs (1 atoms): 3 to 7 s each on 16 vCPUs (AMD EPYC).", "all-electron runs of a free atom in PySCF: a search of its configurations in r²SCAN, and then LDA, PBE0, ωB97M-V, Hartree–Fock, MP2 and CCSD(T), 2 runs (1 atoms): 11 to 16 s each on 16 vCPUs (AMD EPYC).", "all-electron runs of the pair at each distance in PySCF: a search of its configurations in r²SCAN, and then LDA, PBE0, ωB97M-V, Hartree–Fock, MP2 and CCSD(T) (2 atoms): 1,288 s on 32 vCPUs (AMD EPYC).", "a search of the pair's configurations, in all-electron Hartree–Fock in PySCF (2 atoms): 429 s on 16 vCPUs (AMD EPYC).", "all-electron r²SCAN single points without spin in PySCF, of the pair and its atoms (2 atoms): 105 s on 16 vCPUs (Intel Xeon)."]}